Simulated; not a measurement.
{"formula": "Ca3Pd2Al9", "space_group": "Immm", "property": "relaxed structure and formation energy", "method": {"name": "r²SCAN", "program": "dft", "known_error": "On alloys and other crystals with few anions or none in our tests, it missed measured formation enthalpies by 0.05 eV per atom and volumes by 1.5% on average. Its competing phases and elements may have used any of our builds. Put on one zero, their energies agreed within 0.13 meV per atom in nine of ten, but about one magnetic run in fifty ended in another state."}, "notes": ["A learned potential took the relaxation's first steps, and DFT finished it. No distortion of lower symmetry was looked for, except any that an order of spins or orbitals brings, so the crystal may be unstable against one.", "The hull is built from a list of measured and predicted phases of these elements, in the same method. Most of those were relaxed by a learned potential and then loosely by DFT, which in a few left the potential's cell as it was.", "In our tests the cohesive energies of 22 transition metals missed by 0.4 eV per atom on average, and a compound carries its elements' errors in proportion.", "The states at the Fermi level are averaged over about 0.1 eV.", "A label such as Ca1 counts that element's sites, in the structure's order.", "The formation energy is relative to fcc Ca, fcc Pd (ferromagnetic in r²SCAN, unlike the real metal; the moments lower that metal by about 10 meV per Pd atom) and fcc Al.", "Our list of phases has no other structure of this formula, so none was compared."], "structure": {"cell": {"a": 4.349, "b": 9.939, "c": 12.486}, "sites": [["Ca", "2a", 0, 0, 0], ["Ca", "4i", 0, 0, 0.2995], ["Pd", "4h", 0, 0.1899, 0.5], ["Al", "2d", 0.5, 0, 0.5], ["Al", "8l", 0, 0.2827, 0.1281], ["Al", "8l", 0, 0.3621, 0.3439]], "relaxed_in": "r²SCAN", "before_relaxation": {"source": "a calculated one from the Alexandria database", "space_group": "Immm", "cell": {"a": 4.367, "b": 9.962, "c": 12.533}, "sites": [["Ca", "2a", 0, 0, 0], ["Ca", "4i", 0, 0, 0.2982], ["Pd", "4h", 0, 0.1877, 0.5], ["Al", "2d", 0.5, 0, 0.5], ["Al", "8l", 0, 0.283, 0.1303], ["Al", "8l", 0, 0.3628, 0.3457]]}}, "values": {"formation_energy_eV_per_atom": -0.495, "energy_above_hull_meV_per_atom": 66, "cohesive_energy_eV_per_atom": 3.84, "band_gap_eV": 0.0, "states_at_fermi_level_per_eV_per_atom": 0.32, "unenhanced_sommerfeld_coefficient_mJ_per_K2_per_mol_of_atoms": 0.76, "density_g_per_cm3": 3.54, "volume_Å3_per_atom": 19.27, "magnetic_order": "none", "dimensions_of_bonding": 3, "is_polar": false, "nearest_neighbours_Å": {"Pd–Al": 2.59, "Al–Al": 2.63, "Ca–Al": 3.13}, "neighbours": {"Ca1": "12 Al at 3.23 Å and 2 Ca at 3.74 Å", "Ca2": "14 Al at 3.13 to 3.64 Å, 2 Pd at 3.13 Å and 1 Ca at 3.74 Å", "Pd": "8 Al (2 at 2.59, 4 at 2.71 and 2 at 2.88 Å) and 2 Ca at 3.13 Å", "Al1": "4 Al at 2.69 Å, 4 Pd at 2.88 Å and 4 Ca at 3.32 Å", "Al2": "4 Al (2 at 2.63, 1 at 2.69 and 1 at 2.81 Å), 2 Pd at 2.71 Å and 4 Ca (2 at 3.19, 1 at 3.23 and 1 at 3.53 Å) [1 more Al at 3.20 Å]", "Al3": "1 Pd at 2.59 Å, 4 Al (2 at 2.63, 1 at 2.74 and 1 at 2.81 Å) and 4 Ca (2 at 3.13 and 2 at 3.23 Å)"}, "shortest_distances_of_other_pairs_Å": {"Pd–Pd": 3.77}, "lowest_mixture_of_other_formulas": [{"formula": "Ca2Pd3Al9", "space_group": "Cmcm", "share_of_atoms": 0.625, "formation_energy_eV_per_atom": -0.659, "structure_is_by_analogy": true}, {"formula": "CaAl2", "space_group": "Fd-3m", "share_of_atoms": 0.321, "formation_energy_eV_per_atom": -0.363, "structure_is_from": "the Materials Project"}, {"formula": "Ca2PdAl3", "space_group": "P6_3/mmc", "share_of_atoms": 0.054, "formation_energy_eV_per_atom": -0.598, "structure_is_from": "Alexandria"}], "energy_above_that_mixture_meV_per_atom": 66}, "notes_on_the_results": {"notes": ["No moments survive from a start with parallel spins."]}, "run_times": {"relaxation_and_ground_state": ["The learned potential PET-MAD, first guess at the structure, which DFT may not use (14 atoms): 12 s on 4 vCPUs (Intel Xeon).", "r²SCAN single point, 2 runs (14 atoms): 9 s (135 k-points, light settings) and 11 s (40 k-points, spin-polarised) on 4 vCPUs (AMD EPYC).", "r²SCAN single point, 2 runs (14 atoms): 9 s (375 k-points) and 13 s (135 k-points, spin-polarised, light settings) on 16 vCPUs.", "r²SCAN relaxation, 2 runs (14 atoms): 12 s (135 k-points, 6 steps) and 16 s (375 k-points, 4 steps) on 16 vCPUs (AMD EPYC).", "r²SCAN single point with band energies (14 atoms, 160 k-points, bands at 166 k-points): 12 s on 16 vCPUs (AMD EPYC).", "Together these used 19 vCPU-minutes."]}}